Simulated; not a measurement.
{"formula": "Ba8RhAu3", "space_group": "C222", "property": "Bader charges", "method": {"name": "r²SCAN, with Bader's analysis of the density", "program": "our DFT code", "known_error": "In our tests on over 100 crystals, our DFT code's and VASP's mean charges of an element differed by 0.01 e in the median, and by about 0.3 e at most, in perchlorates, where our DFT code's match a calculation with all the electrons."}, "notes": ["Sites are numbered by element in the order of the structure's list, and are given only where an element's atoms differ by 0.05 e or more.", "A Bader charge is not an oxidation state: in a salt it's usually smaller, and in an alloy it also counts how the atoms share the space.", "Our own script averages the atoms' charges, and gives any maximum of the density on a bond between two like atoms of a non-metal or metalloid to those atoms.", "Electrons between the atoms, as in an electride, count as an atom's unless the density has a maximum there.", "The values leave out spin–orbit coupling."], "values": {"mean_charges_e": {"Ba": 0.84, "Rh": -1.9, "Au": -1.61}, "charges_of_unlike_sites_e": {"Ba1": 0.82, "Ba2": 0.76, "Ba3": 0.89}, "mean_basin_volumes_Å3": {"Ba": 47.8, "Rh": 42.5, "Au": 50.7}}, "structure": {"cell": {"a": 9.222, "b": 13.454, "c": 9.303}, "sites": [["Ba", "4g", 0, 0.2263, 0], ["Ba", "4h", 0, 0.2425, 0.5], ["Ba", "8l", 0.2336, 0.0069, 0.2351], ["Rh", "2a", 0, 0, 0], ["Au", "2d", 0, 0, 0.5], ["Au", "4k", 0.25, 0.25, 0.251]], "relaxed_in": "r²SCAN", "starting_structure": "a calculated one from the Alexandria database"}, "ground_state": {"method": "r²SCAN", "program": "our DFT code", "energy_above_hull_meV_per_atom": 0, "magnetic_order": "none"}, "run_times": {"this_property": ["Our DFT code, r²SCAN single point with Bader charges (12 atoms, 180 k-points): 34 s on 16 vCPUs (AMD EPYC)."]}}